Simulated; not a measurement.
{"formula": "TiAu3Zn5", "space_group": "P6_3/mcm", "property": "relaxed structure and formation energy", "method": {"name": "r²SCAN", "program": "our DFT code", "known_error": "On alloys and other crystals with few anions or none in our tests, it missed measured formation enthalpies by 0.05 eV per atom and volumes by 1.5% on average. Its competing phases and elements may have used any of our builds. Put on one zero, their energies agreed within 0.13 meV per atom in nine of ten, but about one magnetic run in fifty ended in another state."}, "notes": ["A learned potential took the relaxation's first steps, and DFT finished it. No distortion of lower symmetry was looked for, except any that an order of spins or orbitals brings, so the crystal may be unstable against one.", "The values with spin–orbit coupling rest on a further run, with no atom moved and the spins started along c. All the others leave it out. In our tests on six compounds, our DFT code and VASP differed by 0.01 eV per atom on average in the coupling's effect on the formation energy.", "The hull is built from a list of measured and predicted phases of these elements, in the same method. Most of those were relaxed by a learned potential and then loosely by DFT, which in a few left the potential's cell as it was.", "In our tests the cohesive energies of 22 transition metals missed by 0.4 eV per atom on average, and a compound carries its elements' errors in proportion.", "The states at the Fermi level are averaged over about 0.1 eV.", "A label such as Zn1 counts that element's sites, in the structure's order.", "The formation energy is relative to ω-Ti (lower in r²SCAN than its usual form), fcc Au and hcp Zn.", "Our list of phases has no other structure of this formula, so none was compared."], "caution": "Some of these results are doubtful; see the notes after them.", "structure": {"cell": {"a": 7.714, "c": 5.435}, "sites": [["Ti", "2b", 0, 0, 0], ["Au", "6g", 0.3409, 0, 0.25], ["Zn", "4d", "1/3", "2/3", 0], ["Zn", "6g", 0.6731, 0, 0.25]], "relaxed_in": "r²SCAN", "before_relaxation": {"source": "a calculated one from the Alexandria database", "space_group": "P6_3/mcm", "cell": {"a": 7.877, "c": 5.393}, "sites": [["Ti", "2b", 0, 0, 0], ["Au", "6g", 0.3412, 0, 0.25], ["Zn", "4d", "1/3", "2/3", 0], ["Zn", "6g", 0.6752, 0, 0.25]]}}, "values": {"formation_energy_eV_per_atom": -0.249, "energy_above_hull_meV_per_atom": 20, "cohesive_energy_eV_per_atom": 2.73, "band_gap_eV": 0.0, "states_at_fermi_level_per_eV_per_atom": 0.28, "unenhanced_sommerfeld_coefficient_mJ_per_K2_per_mol_of_atoms": 0.65, "density_g_per_cm3": 11.45, "volume_Å3_per_atom": 15.56, "magnetic_order": "antiferromagnetic", "kind_of_order_is_decided_in_this_method": true, "net_moment_μB_per_formula_unit": 0.0, "formation_energy_with_spin_orbit_eV_per_atom": -0.263, "band_gap_with_spin_orbit_eV": 0.0, "states_at_fermi_level_with_spin_orbit_per_eV_per_atom": 0.28, "dimensions_of_bonding": 3, "is_polar": false, "nearest_neighbours_Å": {"Au–Zn": 2.56, "Ti–Ti": 2.72, "Zn–Zn": 2.72}, "neighbours": {"Ti": "2 Ti at 2.72 Å, 6 Zn at 2.86 Å and 6 Au at 2.96 Å", "Au": "9 Zn at 2.56 to 2.88 Å and 2 Ti at 2.96 Å", "Zn1": "8 Zn (2 at 2.72 and 6 at 2.93 Å) and 6 Au at 2.88 Å", "Zn2": "5 Au (1 at 2.56, 2 at 2.58 and 2 at 2.72 Å), 2 Ti at 2.86 Å and 4 Zn at 2.93 Å"}, "shortest_distances_of_other_pairs_Å": {"Au–Au": 3.66}, "lowest_mixture_of_other_formulas": [{"formula": "AuZn3", "space_group": "Pm-3n", "share_of_atoms": 0.667, "formation_energy_eV_per_atom": -0.18, "structure_is_from": "the Materials Project"}, {"formula": "TiAuZn", "space_group": "P6_3/mmc", "share_of_atoms": 0.167, "formation_energy_eV_per_atom": -0.401, "structure_is_by_analogy": true}, {"formula": "TiAu2", "space_group": "Cmcm", "share_of_atoms": 0.167, "formation_energy_eV_per_atom": -0.489, "structure_is_from": "our own calculations"}], "energy_above_that_mixture_meV_per_atom": 20}, "notes_on_the_results": {"notes": ["Only some starts reach its moments, and DFT often gives such a metal moments that the real one lacks, so this one's may not be real.", "In its magnetic order, a distortion shifts atoms by up to 0.03 Å, which is averaged out in the structure that is given.", "Its electrons could fill whole bands, but these overlap the next by at least 0.74 eV."]}, "run_times": {"relaxation_and_ground_state": ["The learned potential PET-MAD, first guess at the structure, which DFT may not use (18 atoms): 16 s on 4 vCPUs (AMD EPYC).", "Our DFT code, r²SCAN single point, 9 runs (18 atoms): from 15 s (175 k-points, light settings) to 39 s (175 k-points, spin-polarised, light settings) on 4 vCPUs (Intel Xeon), summing to 4.0 min.", "Our DFT code, r²SCAN single point, 8 runs: from 6 s (18 atoms, 441 k-points) to 65 s (36 atoms, 126 k-points, spin-polarised, light settings) on 16 vCPUs, summing to 4.5 min.", "Our DFT code, r²SCAN relaxation, 6 runs: from 7 s (18 atoms, 175 k-points, 5 steps) to 4.2 min (36 atoms, 245 k-points, spin-polarised, 5 steps) on 16 vCPUs, summing to 6.0 min.", "Our DFT code, r²SCAN single point with band energies (36 atoms, 245 k-points, bands at 60 k-points, spin-polarised): 4.7 min on 16 vCPUs (Intel Xeon).", "Our DFT code, r²SCAN single point with density of states (36 atoms, 48 k-points, 384-point k-mesh for the density of states, spin-polarised): 41 s on 16 vCPUs (AMD EPYC).", "Our DFT code, r²SCAN+SOC single point with density of states (36 atoms, 48 k-points, 384-point k-mesh for the density of states): 4.0 min on 16 vCPUs (Intel Xeon).", "Together these used 5.6 vCPU-hours."]}}